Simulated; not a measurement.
{"material": "amorphous Ge₃₁Si₂₂Te₃₀Se₁₇", "nominal_atomic_percent": {"Ge": 31.0, "Se": 17.0, "Si": 22.0, "Te": 30.0}, "how_its_cells_were_made": "A learned potential (a NEP) cooled 6 melts of about 100 atoms (starting temperature 1200 K) at 0.7 K/ps, under 0.3 GPa, and another, PET-MAD, annealed them. VASP, in r²SCAN+rVV10 without spin, then relaxed each glass's atoms and volume at 0 K. The melts were cooled under a load, which was chosen to bring six trial glasses near their measured densities. So fast a quench leaves more disorder than a real glass has, and the composition may really crystallise or unmix.", "cell": "Number 3 of 6. One cell's values scatter about the glass's.", "atoms_in_the_cell": {"Ge": 31, "Se": 17, "Si": 22, "Te": 30}, "structure": {"method": "A learned potential's quench, last relaxed in r²SCAN+rVV10 by our DFT code.", "cubic_cell_side_angstrom": 14.333, "positions_angstrom": {"Ge": [[4.79, 5.11, 11.76], [7.51, 1.79, 13.96], [2.02, 11.14, 2.62], [14.05, 10.66, 1.59], [10.52, 7.47, 4.11], [5.76, 13.84, 4.71], [12.42, 8.84, 4.55], [2.16, 12.27, 7.37], [7.9, 0.49, 5.73], [11.33, 8.16, 12.17], [8.98, 6.5, 10.39], [5.22, 0.97, 13.83], [1.08, 2.26, 11.65], [6.99, 7.45, 5.23], [13.45, 12.2, 14.13], [10.85, 5.3, 3.07], [5.98, 4.75, 8.72], [13.3, 5.08, 3.42], [12.7, 9.66, 6.87], [1.9, 3.84, 5.71], [2.48, 13.06, 0.99], [3.55, 2.11, 6.63], [5.02, 5.89, 5.15], [9.1, 7.51, 8.12], [9.18, 6.47, 5.85], [0.17, 6.23, 8.95], [2.19, 5.39, 1.92], [2.67, 10.48, 12.7], [12.69, 9.9, 10.9], [7.2, 4.87, 10.99], [12.13, 13.68, 11.11]], "Se": [[11.66, 11.7, 12.55], [6.82, 8.55, 7.57], [8.67, 14.0, 13.85], [8.37, 12.46, 6.52], [9.91, 2.15, 10.93], [7.12, 11.88, 9.94], [0.1, 4.26, 1.56], [7.25, 9.5, 4.04], [14.1, 12.78, 9.97], [11.4, 12.32, 4.55], [6.32, 4.26, 6.41], [6.68, 2.87, 3.5], [12.35, 13.8, 1.17], [2.11, 0.44, 7.92], [5.37, 5.44, 14.19], [9.89, 4.73, 13.54], [7.77, 6.94, 1.65]], "Si": [[14.18, 1.07, 7.63], [8.09, 2.94, 1.68], [10.66, 0.61, 0.1], [12.1, 10.68, 3.04], [12.98, 11.96, 6.23], [1.46, 7.63, 1.74], [14.1, 8.55, 0.39], [5.22, 12.37, 11.15], [8.95, 8.6, 2.78], [9.09, 5.05, 1.35], [12.93, 13.44, 8.07], [4.88, 13.2, 0.59], [8.5, 3.28, 12.31], [3.3, 4.52, 0.02], [3.66, 2.34, 0.7], [4.45, 2.68, 2.91], [2.06, 5.29, 7.63], [5.34, 7.08, 8.68], [13.87, 4.05, 5.48], [6.67, 12.87, 7.93], [11.55, 1.41, 12.4], [3.31, 4.55, 3.89]], "Te": [[10.6, 13.66, 9.0], [3.45, 0.64, 4.13], [3.52, 7.3, 6.85], [10.27, 1.82, 2.31], [6.53, 1.01, 8.05], [10.43, 9.77, 8.19], [6.42, 12.61, 2.49], [0.76, 12.44, 5.0], [1.36, 12.95, 12.88], [9.77, 4.05, 5.14], [3.33, 11.09, 10.11], [1.78, 4.95, 12.4], [5.81, 11.38, 13.41], [4.75, 11.91, 6.39], [11.55, 6.09, 10.55], [1.49, 1.18, 1.26], [12.7, 5.63, 7.05], [0.44, 8.95, 8.26], [13.17, 1.64, 5.38], [3.5, 8.98, 1.6], [10.02, 10.54, 1.55], [0.52, 8.79, 12.26], [4.68, 7.74, 10.98], [0.28, 7.43, 4.1], [4.51, 0.49, 11.37], [8.71, 8.47, 12.05], [12.09, 7.1, 0.2], [13.24, 3.1, 12.96], [13.88, 2.84, 9.37], [3.55, 3.8, 9.14]]}}, "density": {"method": "The volume that VASP's r²SCAN+rVV10 gave after the learned potential's quench.", "known_error": "It was about 4% under the measured density in 32 chalcogenide glasses and films.", "g_per_cm3": 4.53}, "thermal_conductivity": {"method": "Calculated by the harmonic theory of Allen and Feldman, in r²SCAN+rVV10 without spin, by our plane-wave PAW DFT code. That relaxed the cell's atoms again at its volume, to 0.003 eV/Å, and found its force constants by perturbation theory, at 300 eV and Γ. They were interpolated to 4×4×4 wavevectors, with the long-ranged forces of the Born charges. A mode's diffusivity sums its couplings to the others by the heat flux, and we gave that sum's delta function a Gaussian's standard deviation of 0.44 meV, which is four spacings of the lower half of the modes. The modes have Bose–Einstein statistics, and the structure is frozen at every temperature. Anharmonicity, the long free paths of sound waves, any electrons' heat and a film's interfaces are left out.", "known_error": "It usually reads low, and it failed its check on changes. For about 35 chalcogenide glasses and films at room temperature, it gave a median of about 0.75 of the measured value, and 0.6 to 1.15 for eight in ten. Most bulk selenides read about 0.7, as did Ge₂Sb₂Te₅, the best-measured film, while one laboratory's films and two Te-rich glasses mostly read high. It followed the changes among bulk Ge–Ga–Se glasses, but among like tellurides it did worse than assuming none. Other temperatures are unchecked, and many such glasses soften or crystallise below 600 K.", "at_300_k_w_per_m_k": 0.159, "along_x_y_and_z_at_300_k_w_per_m_k": [0.154, 0.136, 0.187], "by_temperature_w_per_m_k": {"100 K": 0.142, "150 K": 0.151, "200 K": 0.156, "250 K": 0.158, "300 K": 0.159, "400 K": 0.16, "500 K": 0.161, "600 K": 0.161}}, "dielectric_response": {"method": "Perturbation theory in r²SCAN+rVV10 by our DFT code, on one shifted k-point, with the ions' part from the harmonic modes at Γ. One soft mode can dominate that part in a cell.", "known_error": "These weren't checked against measurements, and defect levels in a quenched cell's gap can inflate them. In 99 chalcogenide cells the electronic constant was a median 6% above that of a method in VASP, and the static one 9%. In this cell, the program warned that the k-points may be too few for this response.", "electronic_dielectric_constant": 11.7, "static_dielectric_constant": 15.9, "mean_born_charges_e": {"Ge": 1.28, "Se": -1.82, "Si": 1.5, "Te": -1.38}}, "run_times": ["r²SCAN+rVV10 relaxation, perturbation theory with a field and Allen–Feldman sums in our DFT code (100 atoms): 868 s on 16 vCPUs (AMD EPYC)."]}